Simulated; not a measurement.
{"formula": "La4AgGa3", "space_group": "P4/mmm", "property": "relaxed structure and formation energy", "method": {"name": "r²SCAN", "program": "dft", "known_error": "On alloys and other crystals with few anions or none in our tests, it missed measured formation enthalpies by 0.05 eV per atom and volumes by 1.5% on average. Its competing phases and elements may have used any of our builds. Put on one zero, their energies agreed within 0.13 meV per atom in nine of ten, but about one magnetic run in fifty ended in another state."}, "notes": ["A learned potential took the relaxation's first steps, and DFT finished it. No distortion of lower symmetry was looked for, except any that an order of spins or orbitals brings, so the crystal may be unstable against one.", "The hull is built from a list of measured and predicted phases of these elements, in the same method. Most of those were relaxed by a learned potential and then loosely by DFT, which in a few left the potential's cell as it was.", "In our tests the cohesive energies of 22 transition metals missed by 0.4 eV per atom on average, and a compound carries its elements' errors in proportion.", "The states at the Fermi level are averaged over about 0.1 eV.", "A label such as Ga1 counts that element's sites, in the structure's order.", "The formation energy is relative to double hcp La, fcc Ag and α-Ga.", "Our list of phases has no other structure of this formula, so none was compared."], "structure": {"cell": {"a": 5.323, "c": 7.675}, "sites": [["La", "4i", 0, 0.5, 0.2547], ["Ag", "1a", 0, 0, 0], ["Ga", "1b", 0, 0, 0.5], ["Ga", "1c", 0.5, 0.5, 0], ["Ga", "1d", 0.5, 0.5, 0.5]], "relaxed_in": "r²SCAN", "before_relaxation": {"source": "a calculated one from the Alexandria database", "space_group": "P4/mmm", "cell": {"a": 5.329, "c": 7.668}, "sites": [["La", "4i", 0, 0.5, 0.2548], ["Ag", "1a", 0, 0, 0], ["Ga", "1b", 0, 0, 0.5], ["Ga", "1c", 0.5, 0.5, 0], ["Ga", "1d", 0.5, 0.5, 0.5]]}}, "values": {"formation_energy_eV_per_atom": -0.534, "energy_above_hull_meV_per_atom": 50, "cohesive_energy_eV_per_atom": 3.92, "band_gap_eV": 0.0, "states_at_fermi_level_per_eV_per_atom": 0.69, "unenhanced_sommerfeld_coefficient_mJ_per_K2_per_mol_of_atoms": 1.62, "density_g_per_cm3": 6.66, "volume_Å3_per_atom": 27.19, "magnetic_order": "none", "dimensions_of_bonding": 3, "is_polar": false, "nearest_neighbours_Å": {"La–Ga": 3.26, "La–Ag": 3.3}, "neighbours": {"La": "6 Ga (4 at 3.26 and 2 at 3.30 Å), 2 Ag at 3.30 Å and 6 La (4 at 3.76, 1 at 3.77 and 1 at 3.91 Å)", "Ag": "8 La at 3.30 Å", "Ga1": "8 La at 3.26 Å [cube]", "Ga2": "8 La at 3.30 Å", "Ga3": "8 La at 3.26 Å [cube]"}, "shortest_distances_of_other_pairs_Å": {"Ag–Ga": 3.76, "Ga–Ga": 3.76}, "lowest_mixture_of_other_formulas": [{"formula": "LaGa", "space_group": "Cmcm", "share_of_atoms": 0.562, "formation_energy_eV_per_atom": -0.69, "structure_is_from": "the Materials Project"}, {"formula": "La5Ga3", "space_group": "P4/ncc", "share_of_atoms": 0.25, "formation_energy_eV_per_atom": -0.557, "structure_is_from": "the Materials Project"}, {"formula": "LaAg2", "space_group": "Imma", "share_of_atoms": 0.188, "formation_energy_eV_per_atom": -0.3, "structure_is_from": "the Materials Project"}], "energy_above_that_mixture_meV_per_atom": 50}, "notes_on_the_results": {"notes": ["No lower state came from starting with parallel or opposed spins."]}, "run_times": {"relaxation_and_ground_state": ["The learned potential PET-MAD, first guess at the structure, which DFT may not use (8 atoms): 10 s on 4 vCPUs (Intel Xeon).", "r²SCAN single point, 10 runs (8 atoms): from 9 s (200 k-points, light settings) to 21 s (150 k-points, spin-polarised, light settings) on 4 vCPUs (AMD EPYC), summing to 2.5 min.", "r²SCAN single point, 2 runs (16 atoms, 100 k-points, spin-polarised, light settings): 13 to 16 s each on 16 vCPUs (AMD EPYC).", "r²SCAN relaxation (8 atoms, 245 k-points, 5 steps): 10 s on 16 vCPUs (AMD EPYC).", "r²SCAN single point with band energies (8 atoms, 216 k-points, bands at 123 k-points): 10 s on 16 vCPUs (AMD EPYC).", "Together these used 24 vCPU-minutes."]}}